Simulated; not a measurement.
{"formula": "CeAg2Br8", "space_group": "C2/m", "property": "orbital make-up of the electronic states", "method": {"name": "r²SCAN+rVV10, with Löwdin's projections of the states", "program": "our DFT code", "known_error": "In our tests on 61 crystals, our DFT code and VASP agreed within 0.05 eV on a centre and 1 point on a share nine times in ten, but another choice of orbitals often changes a share by 10 to 60% of itself, and typically moves a centre by 0.1 eV, or by 0.3 for an early metal's d and 0.7 for a metal's p."}, "notes": ["Our DFT code projects the states on free atoms' orbitals, made orthogonal by Löwdin's method, and our own script averages over energy, so counts and shares are approximate.", "A shell's centre is the mean energy of the middle 80% of its filled states, over all its element's atoms, and its marks are the means around their 10% and 90% points. Its count includes its share of the bonds, so a formally empty shell has one too.", "Energies are from the valence-band top, and states are counted down to −12 eV, or −17 for Ce 5d and Br 4p. A shell may have gaps between its marks, so its centre is a mean and needn't be a level. Weight in a distant band can pull a mark far out, and the centre too.", "The shares of the highest filled and the lowest empty state are means over any states that are degenerate with them. Those within 0.3 eV can differ, since a flatter band nearby can outweigh that state.", "The rest of the states lies in shells that aren't named, such as most elements' outer s, or in no orbital, as between the atoms. Most metals' empty p shells aren't projected on, so their neighbours' counts and shares take in part of that weight.", "The d shell of Ce is wide enough to take in part of the neighbours' states, so its weight in the filled states can be too high.", "These states are calculated without spin–orbit coupling, which would split Br 4p and Ce 4f.", "The remaining notes are on the crystal's structure and ground state.", "r²SCAN leaves the 4f electron of trivalent Ce at the Fermi level, which can make an insulator a metal. A partly filled 4f shell has several states in r²SCAN, and a calculation can end in one that is up to 0.1 eV per atom above the lowest."], "caution": "The crystal's structure or ground state is in some doubt; see the notes after the results.", "values": {"filled_shells": {"Ag 4d": {"electrons_per_atom": 9.8, "centre_eV": -2.62, "lower_mark_eV": -3.6, "upper_mark_eV": -0.8}, "Ce 5d": {"electrons_per_atom": 2.1, "centre_eV": null, "lower_mark_eV": null, "upper_mark_eV": -1.3}, "Ce 4f": {"electrons_per_atom": 1.0, "centre_eV": -1.04, "lower_mark_eV": -2.0, "upper_mark_eV": -0.4}, "Br 4p": {"electrons_per_atom": 5.2, "centre_eV": -1.95, "lower_mark_eV": -3.8, "upper_mark_eV": -0.5}}, "shares_within_0.3_eV_of_the_valence_band_top_percent": {"Br 4p": 75, "Ag 4d": 22, "Ce 4f": 2, "Ce 5d": 1, "the rest": 1}, "shares_within_0.3_eV_of_the_conduction_band_bottom_percent": {"Ce 4f": 95, "Br 4p": 5}, "shares_of_the_highest_filled_state_percent": {"Br 4p": 71, "Ag 4d": 23, "Ce 4f": 5, "the rest": 1}, "shares_of_the_lowest_empty_state_percent": {"Ce 4f": 99, "Br 4p": 1}}, "structure": {"cell": {"a": 10.869, "b": 10.638, "c": 6.824, "beta": 111.35}, "sites": [["Ag", "4i", 0.1454, 0, 0.6056], ["Ce", "2a", 0, 0, 0], ["Br", "4i", 0.254, 0, 0.3223], ["Br", "4i", 0.4269, 0, 0.8237], ["Br", "8j", 0.0833, 0.1915, 0.7988]], "relaxed_in": "r²SCAN+rVV10", "starting_structure": "a calculated one from the Alexandria database"}, "ground_state": {"method": "r²SCAN+rVV10", "program": "our DFT code", "energy_above_hull_meV_per_atom": 59, "magnetic_order": "none"}, "notes_on_the_results": {"notes": ["Part of Ce 5d lies far down, among the s bands, which pull its lower mark down to −13.8 eV, and can pull its centre too, which comes out at −3.65 eV, so neither is given as a value.", "The remaining notes are on the crystal's structure and ground state.", "At its size, the gap in r²SCAN+rVV10 is typically 20 to 40% too narrow, by our tests, and can be under half the real one.", "Its Ce comes out tetravalent, with no moment, which is doubtful in a compound without N, O, F or Cl: in our tests Ce was trivalent in all 30 such compounds that had a gap and a measured structure, though most of their formulas ask for that. So the real crystal, if it exists, may have moments on Ce, and then a narrower gap or none, whatever the method's usual error."]}, "run_times": {"this_property": ["Our DFT code, r²SCAN+rVV10 single point with density of states (11 atoms, 80 k-points, 576-point k-mesh for the density of states): 35 s on 16 vCPUs (AMD EPYC)."]}}